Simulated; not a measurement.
{"formula": "Sr3Fe2O5", "space_group": "Cmmm", "property": "surface energy and band edges", "of": {"face": "(1 5 1)", "termination": "SrO (out of Sr3O5), with half a plane of Fe at 1.03 Å, Sr2O4 (out of Sr3O5) at 2.12 Å and 2 Fe at 3.18 Å beneath it as cut"}, "method": {"name": "r²SCAN+U (U = 2.5 eV on Fe) on a slab", "program": "dft"}, "notes": ["The cut isn't flat, but goes round some atoms.", "The cut breaks 31.0 Sr–O (2.55 to 3.02 Å) and 3.1 Fe–O (2.02 Å) bonds per nm², for the two new faces together.", "The slab is bare and stoichiometric. A learned potential (PET-OMat) chose its cut and starting positions, from which r²SCAN+U relaxed it, with its middle held.", "The remaining notes are on the crystal's structure and ground state.", "A real form can lie above another if it is made at high pressure or temperature. DFT can also misrank two forms, as r²SCAN puts rutile above anatase, and hcp Co above bcc.", "In our tests on oxides, the gap in r²SCAN with a U missed measured ones by 0.5 eV on average, and was about as often too wide as too narrow.", "r²SCAN+U can choose the wrong magnetic order, or give one to a crystal that really has none."], "caution": "Some of these results are doubtful; see the notes after them.", "structure": {"cell": {"a": 4.047, "b": 20.872, "c": 3.361}, "sites": [["Sr", "2a", 0, 0, 0], ["Sr", "4i", 0, 0.1878, 0], ["Fe", "4j", 0, 0.4035, 0.5], ["O", "2c", 0.5, 0, 0.5], ["O", "4j", 0, 0.0958, 0.5], ["O", "4j", 0, 0.3083, 0.5]], "relaxed_in": "r²SCAN+U (U = 2.5 eV on Fe)", "starting_structure": "a calculated one from the Materials Project", "slab": {"atoms": 100, "thickness_A": 22.0, "surface_cell": {"a": 5.26, "b": 12.53, "gamma": 78.4}}}, "values": {"surface_energy_J_per_m2": null, "ionisation_energy_eV": null, "electron_affinity_eV": null}, "ground_state": {"method": "r²SCAN+U", "program": "dft", "energy_above_hull_meV_per_atom": 88, "magnetic_order": "antiferromagnetic"}, "notes_on_the_results": {"notes": ["Those differ slightly, which adds to the error of any difference between the runs, and can by itself fail a check.", "More than 3.5 Å below the face, neighbouring atoms move 0.5 Å against each other as the slab relaxes, so it may no longer be a piece of this crystal. So its figures are unreliable, and none is given as a value.", "In the slab's middle, the orbitals that have a U started from the crystal's own filling. Near its faces they went on from a thinner slab's, which had started from that too. The free atoms were slightly shaken. Some or all of the outer Fe ions ended in another filling than the crystal's. The outer ions' other fillings weren't searched, and one may lie lower.", "The remaining notes are on the crystal's structure and ground state.", "Another structure of this formula, one from the Materials Project in space group Immm, lies 73 meV per atom below the crystal.", "The lowest calculated mixture of competing phases rests on the fitted energy of Fe, with which that metal's compounds are usually off by 0.1 eV for each of its atoms, and seldom by over 0.3. Alloys and other metal-rich compounds of Fe are left out in r²SCAN+U, and one of them might lower the mixture."], "on_the_method": {"known_error": "None applies, since it gives no value."}}, "run_times": {"this_property": ["The learned potential PET-OMat, first guess at the structure, which DFT may not use (20 atoms): 12 s on 4 vCPUs (AMD EPYC).", "The learned potential PET-OMat, screening and relaxations of candidate slabs, 5 runs: from 1.7 min (at most 96 atoms, 1 face) to 6.8 min (at most 200 atoms, 5 faces) on 16 vCPUs (AMD EPYC), summing to 17 min.", "r²SCAN+U relaxation in a fixed cell, 10 runs (spin-polarised): from 42 s (20 atoms, 42 k-points, 6 steps) to 6.6 min (100 atoms, 8 k-points, cell with vacuum, 6 steps) on 16 vCPUs (AMD EPYC), summing to 32 min.", "r²SCAN+U single point, 15 runs (spin-polarised): from 9 s (20 atoms, 54 k-points) to 4.0 min (120 atoms, 6 k-points, cell with vacuum) on 16 vCPUs (AMD EPYC), summing to 24 min.", "r²SCAN+U single point (20 atoms, 42 k-points, spin-polarised): 21 s on 4 vCPUs (AMD EPYC).", "r²SCAN+U single point with band energies, 4 runs (spin-polarised, cell with vacuum): from 6.2 min (100 atoms, 6 k-points, bands at 17 k-points) to 11 min (120 atoms, 6 k-points, bands at 17 k-points) on 16 vCPUs (AMD EPYC), summing to 32 min.", "r²SCAN+U single point with band energies (20 atoms, 30 k-points, bands at 1 k-point, spin-polarised): 18 s on 4 vCPUs (AMD EPYC).", "HSE06 single point with band energies (20 atoms, 30 k-points, bands at 2 k-points, spin-polarised): 61 s on 16 vCPUs (AMD EPYC).", "HSE06 single point, with its SCF unconverged (60 atoms, 4 k-points, spin-polarised, cell with vacuum): 15 min on 16 vCPUs (AMD EPYC).", "HSE06 single point, unfinished, 2 runs (60 atoms, 4 k-points, spin-polarised, cell with vacuum): 10 to 20 h each on 16 vCPUs (AMD EPYC).", "r²SCAN+U relaxation in a fixed cell, with its SCF unconverged (80 atoms, 4 k-points, spin-polarised, cell with vacuum): 22 min on 16 vCPUs (AMD EPYC).", "r²SCAN+U relaxation in a fixed cell (80 atoms, 4 k-points, spin-polarised, cell with vacuum, 7 steps): 62 min on 32 vCPUs (AMD EPYC).", "HSE06 single point (80 atoms, 2 k-points, spin-polarised, cell with vacuum): 45 min on 32 vCPUs (Intel Xeon).", "Together these used 575 vCPU-hours.", "These runs were for 5 cuts of its faces together."]}}